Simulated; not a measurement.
{"formula": "RuZnSn", "space_group": "I4/mmm", "property": "magnetic moments under pressure", "method": {"name": "r²SCAN, from cells of slightly less and more volume with the shape and atoms relaxed, at 0 K", "program": "dft", "known_error": "In our tests of r²SCAN on three strongly magnetic metals, the net moment's fall with pressure was within 12% of the measured one in two of them, but three times too small in YFe₂, and in 29 crystals whose d ln m/d ln V was 1 or more, another meta-GGA found no magnetic order in half, and typically differed by a factor of two in the rest."}, "notes": ["The values leave out spin–orbit coupling.", "The remaining notes are on the crystal's structure and ground state.", "The magnetic orders were compared without spin–orbit coupling, which is strong on Ru, and can change which is lowest."], "caution": "Some of these results are doubtful; see the notes after them.", "values": {"log_moment_slope_with_log_volume": 22.3, "hydrostatic_bulk_modulus_GPa": 138}, "structure": {"cell": {"a": 3.705, "c": 14.558}, "sites": [["Ru", "4e", 0, 0, 0.1222], ["Zn", "4c", 0, 0.5, 0], ["Sn", "4e", 0, 0, 0.3137]], "relaxed_in": "r²SCAN", "starting_structure": "a calculated one from the Alexandria database"}, "ground_state": {"method": "r²SCAN", "program": "dft", "energy_above_hull_meV_per_atom": 61, "magnetic_order": "antiferromagnetic", "kind_of_order_is_decided_in_this_method": false}, "notes_on_the_results": {"notes": ["With 2% less and more volume (steps of 0.02 in ln V), and the shape and atoms relaxed, in the same magnetic order, the pressure changes by +2.97 and −2.56 GPa, which is a bulk modulus of 138 GPa. Each 1% of volume changes a by 0.35% and c by 0.30%.", "The integral of the spin density's size, which is 0.11 μB per atom, changes by −33.75% when squeezed and by +55.51% when stretched, so d ln m/d ln V is 22.31.", "In this method a strain lowers the structure's energy, so it is mechanically unstable, and these results are for it with its symmetry kept.", "The remaining notes are on the crystal's structure and ground state.", "The magnetic order is undecided, since the lowest states are too close to rank with confidence. Only some starts reach its moments, and DFT often gives such a metal moments that the real one lacks, so this one's may not be real."]}, "run_times": {"this_property": ["r²SCAN relaxation in a fixed cell, 9 runs (12 atoms, 484 k-points, spin-polarised): from 17 s (4 steps) to 56 s (2 steps) on 16 vCPUs, summing to 5.1 min."]}}